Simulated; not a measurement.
{"subject": "Diffusion of one Zn adatom on monolayer 1T-PtS₂", "series": ["Adatoms on monolayer 1T-PtS₂, in which the adatom changes", "Zn adatoms on free-standing monolayers, in which the monolayer changes"], "substrate": "The cell has Pt₁₆S₃₂ and one adatom, in 14.09 × 14.09 Å at 60°, and is 18.0 Å high. The sheet is free-standing, with no atom held, and its unstrained r²SCAN+rVV10 lattice constant is 3.523 Å. The clean slab was relaxed in each semilocal method, also from one random shake, which found nothing lower by over 0.02 eV.", "method": {"r²SCAN+rVV10": "Plane-wave PAW in the DFT code, with a cutoff of 570 eV (the middle of a smooth one), 2 × 2 k-points centred on Γ, Gaussian smearing of 0.01 eV extrapolated to zero, and a dipole correction. Spin is collinear, with a free moment. Each site and saddle is converged to 0.03 eV/Å on DFT's own forces, and each saddle's DFT curvature along its path is negative or nearly zero, unless a doubt says otherwise. Forces had an SCF tolerance of 1e-6 eV an atom, which is looser than the default. Each energy had the default, and the program's search for lower electronic states.", "rev-vdW-DF2": "Converged in the same way at its own lattice constant (+0.8%), with a cutoff of 420 eV. Its points began at r²SCAN+rVV10's, and it had no search of its own for other sites or paths.", "PBEsol": "Converged in the same way at its own lattice constant (+0.3%), with a cutoff of 420 eV. Its points began at r²SCAN+rVV10's, and it had no search of its own for other sites or paths.", "HSE06+D3(BJ)": "Single points on r²SCAN+rVV10's structures, at 420 eV, with the search for lower electronic states. D3 has its published weights, under which its coefficients can jump along a path, so the barriers are HSE06's without it. Only each route's highest saddle was repeated.", "search": "The learned potential PET-MAD-S v1.6.0 and then PET-OMat-S v1.0.0, corrected to this case's 24 r²SCAN+rVV10 points, proposed the structures. From 8 unlike places it found 2 sites and traced 2 paths between sites. Exchange with the surface's atoms isn't covered. Every energy here is DFT's, but which sites a saddle joins, and the stability of each point in other directions, rest on that corrected potential.", "left_out": "The energies have no zero-point or thermal part, and no spin–orbit coupling. The cell is neutral, and the surface has no defects but those named."}, "known_errors": ["Against 87 measured barriers on flat faces, mostly of metals, r²SCAN+rVV10's median error is 26% (0.08 eV), more often too high than too low, which misses our mark of 20%. Between cases that share an adatom or a substrate and differ by over 0.1 eV, it has the right order in 169 of 186 pairs, with a mean error of 47% of the mean difference. The measurements have errors too, and those of different laboratories sometimes differ severalfold. Only 9 of them aren't on metals (Ge(001), Si(001), TiO2(110), graphene), and there the median error is 31% (0.09 eV), or 26% in PBEsol.", "Against 26 measured adsorption energies of metal atoms, nearly all on metals, r²SCAN+rVV10's median error is 26% (0.53 eV; always guessing the measured median gives 15%), and it binds too strongly in 21. That misses our mark of 10%.", "A harder search from other starts, begun on another potential, was made for 10 random cases of this sort. It changed 1 of 8 barriers by over 0.03 eV (+0.03 eV), and 1 more had a value in only one of the searches. Rearranged structures are only met by chance, and it met one over 0.1 eV below the usual search's lowest in none of those cases. In one its lowest site was 0.4 eV (15%) higher.", "In 5 random cases on sheets, a wider cell changed barriers by a mean of 0.01 eV (2% of their mean size) and at most 0.02 eV, and adsorption energies by a mean of 0.03 eV (1% of their mean size) and at most 0.08 eV. In 1 case the larger cell gave no barrier."], "meanings": "An adsorption energy is from the clean slab and the free atom, and is negative where the atom binds. A barrier for hopping is the highest saddle on the lowest route that was found from the adatom's lowest site to a copy of it, less that site's energy. A structure counts as rearranged, and not as a site, if an atom of the slab has left its place, or if the adatom lies over 2 Å below where it would touch the slab from above (by covalent radii).", "energies_eV": {"barrier for hopping, in the easiest direction": {"r²SCAN+rVV10": 0.143, "rev-vdW-DF2": 0.039, "PBEsol": 0.182}, "adsorption energy": {"r²SCAN+rVV10": -0.341, "rev-vdW-DF2": -0.198, "PBEsol": -0.363}}, "not_found": ["HSE06 has no barrier for hopping in the easiest direction, as it puts the saddle's structure 0.049 eV below the site's."], "agreement_between_methods": ["The barrier for hopping spans 0.143 eV among these 3 methods, or 118% of their mean size.", "The adsorption energy spans 0.165 eV among these 4 methods, or 56% of their mean size.", "They agree on the sign of each energy that more than one of them gives."], "beyond_DFT": "A repeat in the RPA gave no value, as a run crashed, or ran out of time or memory.", "rates_per_second": {"about": "At 25, 100, 250 and 400 °C, for crossing one copy of that saddle from the site that its barrier counts from, by transition-state theory with no tunnelling or recrossing. Every method takes r²SCAN+rVV10's prefactors, which treat the adatom alone, on a held slab, as a quantum harmonic oscillator. The prefactors haven't been checked against measurements, and an error of 0.1 eV in a barrier changes a rate 49-fold at 25 °C and 5.6-fold at 400 °C.", "hopping, in the easiest direction": {"prefactor": "8.6e12, 8.5e12, 8.5e12, 8.5e12 (from vibrations of 1.9, 2.2 and 2.3 THz at the site, and 1.0 and 1.1 THz across the saddle)", "note": "The barrier is under 3 kT from 25 °C in rev-vdW-DF2, and from 400 °C in r²SCAN+rVV10. The motion is then no longer by separate hops, and the rate is only a scale.", "r²SCAN+rVV10": "3.3e10, 1.0e11, 3.6e11, 7.2e11", "rev-vdW-DF2": "1.9e12, 2.5e12, 3.6e12, 4.3e12", "PBEsol": "7.2e9, 3.0e10, 1.5e11, 3.7e11", "fastest_over_slowest": "2.6e2, 85, 24, 12"}}, "routes_in_r²SCAN+rVV10": {"barrier for hopping, in the easiest direction": "Routes of this height span the whole plane. On the corrected potential one of them has 2 moves, of 2.1 and 2.2 Å, and advances by (-3.5, 0.0) Å."}, "sites_and_saddles_in_r²SCAN+rVV10": {"lowest site": {"place": "the site above a chalcogen of the lower plane", "nearest_neighbours_A": "1 S at 2.61, 2 S at 2.62, 3 Pt at 3.51", "height_over_the_clean_slab's_outermost_atom_A": 1.67, "most_displaced_atom_of_the_slab": "S, by 0.07 Å", "adatom's_Bader_charge_e": 0.43, "adatom's_Hirshfeld_moment_muB": 0.0, "highest_filled_and_lowest_empty_level_at_the_sampled_k_points_from_the_vacuum_eV": {"r²SCAN+rVV10": [-5.32, -4.42], "HSE06+D3(BJ)": [-5.34, -4.12]}, "atoms_around_the_adatom_A": "Zn 0.00 0.00 0.00; S -1.78 -1.03 -1.61; S 0.00 2.06 -1.61; S 1.79 -1.03 -1.61; Pt -1.76 1.02 -2.86; Pt 0.00 -2.04 -2.86; Pt 1.77 1.02 -2.86; S 0.00 0.00 -4.10"}, "saddle of the hop": {"energy_over_the_lowest_site_eV": 0.143, "place": "0.6 Å from the site above Pt", "nearest_neighbours_A": "2 S at 3.00, 1 S at 3.56, 1 Pt at 3.68", "height_over_the_clean_slab's_outermost_atom_A": 2.4, "most_displaced_atom_of_the_slab": "S, by 0.02 Å", "adatom's_Bader_charge_e": 0.15, "adatom's_Hirshfeld_moment_muB": 0.0, "highest_filled_and_lowest_empty_level_at_the_sampled_k_points_from_the_vacuum_eV": {"r²SCAN+rVV10": [-5.7, -4.6], "HSE06+D3(BJ)": [-5.76, -4.31]}, "adatom's_rough_share_of_the_motion_along_the_path": 0.97, "atoms_around_the_adatom_A": "Zn 0.00 0.00 0.00; S 1.78 0.41 -2.39; S -1.78 0.41 -2.39; S 0.00 -2.64 -2.38; Pt 0.00 -0.61 -3.63; S 0.00 3.47 -2.40"}, "other site 1": {"energy_over_the_lowest_site_eV": 0.138, "place": "the site above Pt", "nearest_neighbours_A": "1 S at 3.14, 2 S at 3.15, 1 Pt at 3.63", "height_over_the_clean_slab's_outermost_atom_A": 2.41, "most_displaced_atom_of_the_slab": "S, by 0.02 Å", "adatom's_Bader_charge_e": 0.15, "adatom's_Hirshfeld_moment_muB": 0.0, "highest_filled_and_lowest_empty_level_at_the_sampled_k_points_from_the_vacuum_eV": {"r²SCAN+rVV10": [-5.73, -4.6]}, "atoms_around_the_adatom_A": "Zn 0.00 0.00 0.00; S 1.76 1.02 -2.39; S -0.01 -2.05 -2.39; S -1.78 1.02 -2.39; Pt -0.01 0.00 -3.63; S 3.52 -2.04 -2.41; S -0.01 4.08 -2.41; S -3.55 -2.04 -2.41"}}, "clean_surface": {"band_edges_on_a_Γ_centred_3x3_mesh_from_the_vacuum_eV": {"r²SCAN+rVV10": [-6.68, -4.6], "HSE06+D3(BJ)": [-7.04, -4.33]}, "the_same_at_the_k_points_of_the_adatom's_runs,_which_can_miss_the_edges": {"r²SCAN+rVV10": [-6.68, -4.6], "HSE06+D3(BJ)": [-7.08, -4.33]}}, "free_atom": {"moment_muB": {"r²SCAN+rVV10": 0.0, "rev-vdW-DF2": 0.0, "PBEsol": 0.0, "HSE06+D3(BJ)": 0.0}}, "run_times": ["r²SCAN+rVV10 scan of a sheet's lattice constant in the DFT code (3 atoms): 19 s on 8 vCPUs (AMD EPYC).", "r²SCAN+rVV10 relaxation of a clean slab (48 atoms): 124 s on 16 vCPUs (AMD EPYC).", "search for sites and paths on the learned potential PET-MAD-S v1.6.0 (49 atoms): 38 s on 8 vCPUs (Intel Xeon).", "r²SCAN+rVV10 single points that steer the search in the DFT code, 9 runs (49 atoms): 13 to 18 s each on one H100.", "search for sites and paths on the learned potential PET-OMat-S v1.0.0, corrected to the DFT points so far, 3 runs (49 atoms): 347 to 1,507 s each on 8 vCPUs (AMD EPYC, Intel Xeon).", "r²SCAN+rVV10 points that settle a minimum, and its search for lower states, in the DFT code, 2 runs (49 atoms): 45 to 59 s each on one H100.", "r²SCAN+rVV10 points that settle a saddle, and its search for lower states, in the DFT code (49 atoms): 31 s on one H100.", "r²SCAN+rVV10 single point of a clean slab, with the search for lower states, in the DFT code (48 atoms): 245 s on 16 vCPUs (AMD EPYC 9755).", "r²SCAN+rVV10 states of a free atom in the DFT code (1 atoms): 24 s on 8 vCPUs (AMD EPYC).", "r²SCAN+rVV10 single point of a clean slab, for its band edges, in the DFT code (48 atoms): 8 s on one H100.", "r²SCAN+rVV10 single points for the adatom's vibrations in the DFT code, 2 runs (49 atoms): 17 to 36 s each on one H100.", "rev-vdW-DF2 scan of a sheet's lattice constant in the DFT code (3 atoms): 51 s on 8 vCPUs (Intel Xeon).", "rev-vdW-DF2 relaxation of a clean slab, 2 runs (48 atoms): 15 to 245 s each on 16 vCPUs (Intel Xeon).", "rev-vdW-DF2 single point of a clean slab, with the search for lower states, in the DFT code (48 atoms): 75 s on 16 vCPUs (AMD EPYC 9755).", "rev-vdW-DF2 states of a free atom in the DFT code (1 atoms): 14 s on 8 vCPUs (AMD EPYC).", "rev-vdW-DF2 points that settle a minimum, and its search for lower states, in the DFT code, 2 runs (49 atoms): 22 to 44 s each on one H100.", "rev-vdW-DF2 points that settle a saddle, and its search for lower states, in the DFT code (49 atoms): 45 s on one H100.", "PBEsol scan of a sheet's lattice constant in the DFT code (3 atoms): 34 s on 8 vCPUs (Intel Xeon).", "PBEsol relaxation of a clean slab, 2 runs (48 atoms): 13 to 53 s each on 16 vCPUs (AMD EPYC, Intel Xeon).", "PBEsol single point of a clean slab, with the search for lower states, in the DFT code (48 atoms): 61 s on 16 vCPUs (AMD EPYC 9755).", "PBEsol states of a free atom in the DFT code (1 atoms): 11 s on 8 vCPUs (AMD EPYC).", "PBEsol points that settle a minimum, and its search for lower states, in the DFT code, 2 runs (49 atoms): 25 to 41 s each on one H100.", "PBEsol points that settle a saddle, and its search for lower states, in the DFT code (49 atoms): 25 s on one H100.", "HSE06+D3(BJ) single point of a clean slab, with the search for lower states, in the DFT code (48 atoms): 33 s on one H100.", "HSE06+D3(BJ) states of a free atom in the DFT code (1 atoms): 31 s on 8 vCPUs (AMD EPYC 9755).", "HSE06+D3(BJ) single point of a clean slab, for its band edges, in the DFT code (48 atoms): 9 s on one H100.", "HSE06+D3(BJ) single points, with the search for lower states, in the DFT code (49 atoms): 37 s on one H100.", "RPA single points on PBEsol's orbitals in the DFT code, with no result as it ran out of memory: 925 s on one H100.", "RPA single points on PBEsol's orbitals in the DFT code, with no result as it ran out of memory: 65 s on 4 vCPUs (AMD EPYC)."]}